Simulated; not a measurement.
{"formula": "GaPOSe3", "space_group": "P1", "property": "relaxed structure and formation energy", "method": {"name": "r²SCAN", "program": "dft", "known_error": "On compounds other than oxides and halides in our tests, it missed measured formation enthalpies by 0.06 eV per atom and volumes by 1.6% on average. Its competing phases and elements may have used one too. Put on one zero, their energies agreed within 0.13 meV per atom in nine of ten, but about one magnetic run in fifty ended in another state."}, "notes": ["The hull is built from a list of measured and predicted phases of these elements, in the same method. Most of those were relaxed by a learned potential and then loosely by DFT, which in a few left the potential's cell as it was.", "A label such as Se1 counts that element's sites, in the structure's order.", "Our list of phases has no other structure of this formula, so none was compared.", "The gap in r²SCAN is typically 20 to 30% too narrow, by our tests."], "values": {"formation_energy_eV_per_atom": -0.763, "energy_above_hull_meV_per_atom": 96, "cohesive_energy_eV_per_atom": 3.54, "band_gap_eV": 2.4, "gap_is_direct": false, "least_direct_gap_eV": 2.52, "density_g_per_cm3": 4.02, "volume_Å3_per_atom": 24.31, "magnetic_order": "none", "dimensions_of_bonding": 3, "is_polar": true, "nearest_neighbours_Å": {"P–O": 1.55, "Ga–O": 1.92, "P–Se": 2.21}, "neighbours": {"Ga": "1 O at 1.92 Å and 3 Se (1 at 2.39 and 2 at 2.42 Å) [GaOSe₃ tetrahedron, angles 100 to 123°]", "P": "1 O at 1.55 Å and 3 Se (2 at 2.21 and 1 at 2.23 Å)", "O": "1 P at 1.55 Å and 1 Ga at 1.92 Å (P–O–Ga 134°)", "Se1": "1 P at 2.23 Å and 1 Ga at 2.39 Å (P–Se–Ga 111°)", "Se2": "1 P at 2.21 Å and 1 Ga at 2.42 Å (P–Se–Ga 107°)", "Se3": "1 P at 2.21 Å and 1 Ga at 2.42 Å (P–Se–Ga 110°)"}, "lowest_mixture_of_other_formulas": [{"formula": "GaPSe4", "space_group": "P2_1/c", "share_of_atoms": 0.667, "formation_energy_eV_per_atom": -0.365, "structure_is_by_analogy": true}, {"formula": "GaP3O9", "space_group": "Cc", "share_of_atoms": 0.241, "formation_energy_eV_per_atom": -2.287, "structure_is_from": "the Materials Project"}, {"formula": "Ga2Se3", "space_group": "Cc", "share_of_atoms": 0.093, "formation_energy_eV_per_atom": -0.704, "structure_is_from": "the Materials Project"}], "energy_above_that_mixture_meV_per_atom": 96}, "structure": {"cell": {"a": 5.493, "b": 6.012, "c": 5.871, "alpha": 120.26, "beta": 114.47, "gamma": 91.11}, "sites": [["Ga", "1a", 0, 0, 0], ["P", "1a", 0.7765, 0.2342, 0.4752], ["O", "1a", 0.8692, 0.0199, 0.2645], ["Se", "1a", 0.1396, 0.6033, 0.7884], ["Se", "1a", 0.4217, 0.3521, 0.2522], ["Se", "1a", 0.6294, 0.1032, 0.6981]], "relaxed_in": "r²SCAN", "before_relaxation": {"source": "a calculated one from the Open Quantum Materials Database", "space_group": "P1", "cell": {"a": 5.496, "b": 5.848, "c": 5.87, "alpha": 119.08, "beta": 113.96, "gamma": 91.05}, "sites": [["Ga", "1a", 0, 0, 0], ["P", "1a", 0.7789, 0.2325, 0.4717], ["O", "1a", 0.873, 0.0037, 0.2688], ["Se", "1a", 0.1383, 0.6036, 0.752], ["Se", "1a", 0.424, 0.356, 0.2419], ["Se", "1a", 0.6348, 0.1401, 0.7292]]}}, "notes_on_the_results": {"notes": ["DFT reaches this structure both by itself and after a learned potential has taken the relaxation's first steps. No distortion of lower symmetry was looked for, except any that an order of spins or orbitals brings, so the crystal may be unstable against one.", "Through its 1 O and 3 Se, Ga shares corners with 4 P. Through its 1 O and 3 Se, P shares corners with 4 Ga.", "The formation energy is relative to α-Ga, black P (measured enthalpies usually start from red P or else from white P, which lies higher), O₂ molecules and trigonal Se.", "No moments survive from a start with parallel spins.", "The band gap is indirect, from a point near k = (0.11, 0.65, −0.38) to a point near k = (0.04, −0.1, 0.52). At their nearest, the two edges' k-points lie 0.27 Å⁻¹ apart. The least direct gap lies at a point near k = (0.05, −0.22, 0.58). Here k is in the reciprocal axes of the conventional cell."]}, "run_times": {"relaxation_and_ground_state": ["The learned potential PET-MAD, first guess at the structure, which DFT may not use (6 atoms): 14 s on 4 vCPUs (AMD EPYC).", "r²SCAN single point, 3 runs (6 atoms): from 17 s (72 k-points, spin-polarised) to 32 s (252 k-points) on 4 vCPUs (AMD EPYC), summing to 66 s.", "r²SCAN relaxation, 2 runs (6 atoms, 6 steps): 20 s (48 k-points) and 21 s (72 k-points) on 4 vCPUs (AMD EPYC).", "r²SCAN single point with band energies (6 atoms, 80 k-points, bands at 246 k-points): 12 s on 16 vCPUs (AMD EPYC).", "r²SCAN single point with band energies, 2 runs (6 atoms, 80 k-points): 15 s (bands at 45 k-points) and 20 s (bands at 99 k-points) on 4 vCPUs (AMD EPYC).", "Together these used 14 vCPU-minutes."]}}